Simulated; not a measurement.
{"material": "bilayer CdSeO₃(H₂O)", "family": "bilayers of layered halides, oxides and other crystals", "design": {"layer": "CdSeO3(H2O)"}, "joint": "bilayer CdSeO₃(H₂O)", "method": "Two layers in vacuum, at 0 K, with their atoms and lattice relaxed in r²SCAN+rVV10 (PAW, 500 eV, and 700 eV for the lattice). They are also pressed up to 1.2 Å closer and relaxed again, and the lower minimum is kept. Stiffnesses are those between the layers' centres of mass, with each plane of atoms free to move as a whole, and that for shear is the mean of two directions. The parted layers keep the joint's lattice. Where a crystal has two unlike gaps that alternate, only one is calculated. Band gaps are found on a k-mesh, where any spin–orbit shift is r²SCAN's, and any shift to HSE06 is interpolated from a mesh that may be coarser. Energies and forces have no spin–orbit coupling or dipole correction. No other stacking, magnetic order or charge-density wave is sought.", "check_against_measurements": {"summary": "The gap was compared with those of 43 bulk crystals (Crystallography Open Database), 36 of them with halogens outermost. On the 40 that gave a value it was 0.02 Å too wide on average, and 0.11 Å off in a change between two of them, against 1.0 Å for predicting none. Only three had gaps under 2 Å, which came out about 0.16 Å too narrow, and without them the error is 0.09 Å against 0.46. All but one had at most 8 atoms in a layer's cell, as only half of the list does. The comparison leaves out hydroxides, which are unchecked, and five layers with pnictogens outermost that had been compared earlier, one of which was 1.1 Å wider than its bulk crystal. The stiffnesses were compared with 13 crystals' each, nearly all from a bulk crystal's elastic constants or vibrations, which needn't be a bilayer's. A change in the shear stiffness was off by a factor of 2.3, against 2.7 for predicting none, and one in the normal stiffness by a factor of 2.6, which is no better than predicting none. Without that same pnictogen the factors are 1.5 and 1.9. The work of separation is unchecked.", "properties": {"gap between the layers": {"bar": "met", "least_change_taken_as_resolved": "0.35 Å"}}, "failed": {"normal stiffness": "an error in a change of 0.96 in the logarithm, against a bar of 0.25 and 0.88 for predicting no change"}}, "start": "The layers began as they lie in a measured crystal, of space group 62 (the Crystallography Open Database's entry 2007038; Bäumer et al., Acta Crystallographica C, 1998). Their gap began at 2.47 Å. Once relaxed, they were pressed 1.2 Å closer and relaxed again, which led to the same energy, within 0.002 J/m².", "spins": "The calculation has no spin polarisation.", "k_mesh": [11, 9], "values": {"normal_stiffness_GPa_per_nm": 46.8, "breathing_mode_per_cm": 30.3, "breathing_mode_share_of_rigid_motion": 0.95, "shear_stiffness_GPa_per_nm": 19.7, "shear_modes_per_cm": [15.1, 22.6], "gap_between_outermost_nuclei_angstrom": 2.289, "nearest_atoms": "H–H", "nearest_distance_angstrom": 3.15, "work_of_separation_J_per_m2": 0.242, "rigid_pull_angstrom_and_J_per_m2": [[-0.3605, 0.0497], [-0.1805, 0.0103], [-0.0005, 0.0], [0.1795, 0.007], [0.3595, 0.0234], [0.5395, 0.0441], [0.7195, 0.0661], [0.8995, 0.0874], [1.0795, 0.1072]], "one_layer_as_it_lies_in_the_joint": {"method": "HSE06 plus r²SCAN's spin–orbit shift", "band_gap_eV": 5.98}, "bilayer": {"method": "HSE06 plus r²SCAN's spin–orbit shift", "band_gap_eV": 5.71}}, "structure_before_relaxing": {"lattice_angstrom": [[5.056, 0.0, 0.0], [0.0, 5.89, 0.0], [0.0, 0.0, 25.92]], "symbols": ["Cd", "Se", "O", "Se", "O", "O", "O", "O", "O", "Cd", "O", "H", "H", "O", "H", "H", "Cd", "O", "Se", "O", "O", "O", "Se", "O", "O", "H", "H", "Cd", "O", "O", "H", "H"], "positions_angstrom": [[4.562, 1.472, 9.376], [4.997, 4.418, 7.604], [0.701, 5.696, 8.466], [2.469, 1.472, 11.726], [3.229, 0.194, 10.864], [3.229, 2.751, 10.864], [0.917, 1.472, 11.171], [0.701, 3.139, 8.466], [2.956, 1.472, 7.714], [2.034, 4.418, 9.954], [3.445, 4.418, 8.159], [2.341, 0.807, 7.833], [2.341, 2.138, 7.833], [0.428, 4.418, 11.616], [4.869, 3.752, 11.497], [4.869, 5.083, 11.497], [0.494, 4.418, 16.544], [2.1, 4.418, 18.206], [0.059, 1.472, 18.316], [4.355, 0.194, 17.454], [1.827, 5.696, 15.056], [1.827, 3.139, 15.056], [2.587, 4.418, 14.194], [4.139, 4.418, 14.749], [4.355, 2.751, 17.454], [2.715, 5.083, 18.087], [2.715, 3.752, 18.087], [3.022, 1.472, 15.966], [1.611, 1.472, 17.761], [4.628, 1.472, 14.304], [0.187, 2.138, 14.423], [0.187, 0.807, 14.423]], "layer": [0, 0, 0, 0, 0, 0, 0, 0, 0, 0, 0, 0, 0, 0, 0, 0, 1, 1, 1, 1, 1, 1, 1, 1, 1, 1, 1, 1, 1, 1, 1, 1]}, "structure": {"lattice_angstrom": [[4.9765, 0.0, 0.0], [0.0, 5.8914, 0.0], [0.0, 0.0, 25.92]], "symbols": ["Cd", "Se", "O", "Se", "O", "O", "O", "O", "O", "Cd", "O", "H", "H", "O", "H", "H", "Cd", "O", "Se", "O", "O", "O", "Se", "O", "O", "H", "H", "Cd", "O", "O", "H", "H"], "positions_angstrom": [[4.482, 1.473, 9.413], [4.947, 4.419, 7.633], [0.721, 5.699, 8.521], [2.45, 1.473, 11.816], [3.221, 0.187, 10.944], [3.221, 2.759, 10.944], [0.903, 1.473, 11.217], [0.721, 3.138, 8.521], [2.856, 1.473, 7.794], [2.008, 4.419, 10.031], [3.379, 4.419, 8.185], [2.26, 0.703, 7.891], [2.26, 2.243, 7.891], [0.377, 4.419, 11.654], [4.758, 3.646, 11.569], [4.758, 5.191, 11.569], [0.495, 4.419, 16.507], [2.121, 4.419, 18.126], [0.03, 1.473, 18.287], [4.256, 0.192, 17.399], [1.756, 5.705, 14.976], [1.756, 3.132, 14.976], [2.526, 4.419, 14.105], [4.074, 4.419, 14.703], [4.256, 2.754, 17.399], [2.716, 5.188, 18.029], [2.716, 3.649, 18.029], [2.968, 1.473, 15.889], [1.597, 1.473, 17.736], [4.599, 1.473, 14.267], [0.219, 2.245, 14.352], [0.219, 0.7, 14.352]], "layer": [0, 0, 0, 0, 0, 0, 0, 0, 0, 0, 0, 0, 0, 0, 0, 0, 1, 1, 1, 1, 1, 1, 1, 1, 1, 1, 1, 1, 1, 1, 1, 1]}, "run_times": ["r²SCAN+rVV10 relaxation of the lattice in the DFT code, 2 runs (32 atoms): 395 to 622 s each on 16 vCPUs (AMD EPYC).", "r²SCAN+rVV10 relaxation, 3 runs (16 to 32 atoms): 68 to 158 s each on 16 vCPUs (AMD EPYC).", "r²SCAN+rVV10 single points, 27 runs (32 atoms): 53 to 1,508 s each on 16 vCPUs (AMD EPYC, Intel Xeon).", "r²SCAN+rVV10 band edges, 4 runs (16 to 32 atoms): 11 to 55 s each on 16 vCPUs (AMD EPYC).", "r²SCAN spin–orbit band edges, 2 runs (16 to 32 atoms): 96 to 219 s each on 60 vCPUs (Intel Xeon).", "HSE06 band edges, 2 runs (16 to 32 atoms): 266 to 1,801 s each on 16 vCPUs (Intel Xeon)."]}